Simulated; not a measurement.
{"formula": "Sr18Fe6Ru3O34", "space_group": "C2/m", "property": "magnetic ground state among collinear orders", "method": {"name": "r²SCAN+U (U = 2.5 eV on Fe)", "program": "dft", "known_error": "On oxides and halides with a U in our tests, it told rightly whether a magnet has a net moment or is an antiferromagnet in 158 of 184, missed measured ordered moments by 0.3 μB on average, and gave an order to 10 of 11 that really have none. Its competing phases and elements may have used any of our builds. Put on one zero, their energies agreed within 0.13 meV per atom in nine of ten, but about one magnetic run in fifty ended in another state."}, "notes": ["The moments are spins alone, and a site's is that within a sphere whose radius is about 0.4 of its atom's shortest bond. That holds only a third to three quarters of a 4d or 5d ion's spin.", "A label such as Fe1 counts that element's sites, in the structure's order."], "caution": "Some of these results are doubtful; see the notes after them.", "structure": {"cell": {"a": 39.925, "b": 3.858, "c": 11.656, "beta": 107.01}, "sites": [["Sr", "4i", 0.115, 0, 0.7795], ["Sr", "4i", 0.1167, 0, 0.1067], ["Sr", "4i", 0.1187, 0, 0.4626], ["Sr", "4i", 0.214, 0, 0.2035], ["Sr", "4i", 0.2156, 0, 0.5587], ["Sr", "4i", 0.2178, 0, 0.8859], ["Sr", "4i", 0.4515, 0, 0.7725], ["Sr", "4i", 0.4533, 0, 0.1319], ["Sr", "4i", 0.4534, 0, 0.4523], ["Fe", "4i", 0.0006, 0, 0.3385], ["Fe", "4i", 0.3327, 0, 0.3353], ["Fe", "4i", 0.3346, 0, 0.9995], ["Ru", "2a", 0, 0, 0], ["Ru", "4i", 0.333, 0, 0.6666], ["O", "2b", 0, 0.5, 0], ["O", "2c", 0, 0, 0.5], ["O", "4i", 0.0014, 0, 0.1642], ["O", "4i", 0.0535, 0, 0.7238], ["O", "4i", 0.0526, 0, 0.0495], ["O", "4i", 0.0574, 0, 0.389], ["O", "4i", 0.1675, 0, 0.3341], ["O", "4i", 0.1661, 0, 0.9699], ["O", "4i", 0.1684, 0, 0.6958], ["O", "4i", 0.2787, 0, 0.2675], ["O", "4i", 0.2805, 0, 0.6165], ["O", "4i", 0.2821, 0, 0.9606], ["O", "4i", 0.3313, 0, 0.4959], ["O", "4i", 0.3335, 0, 0.8359], ["O", "4i", 0.3842, 0, 0.3729], ["O", "4i", 0.384, 0, 0.7179], ["O", "4i", 0.3864, 0, 0.0599], ["O", "4i", 0.4984, 0, 0.6683]], "relaxed_in": "r²SCAN+U (U = 2.5 eV on Fe)", "starting_structure": "a calculated one from the Materials Project"}, "values": {"magnetic_order": "antiferromagnetic", "kind_of_order_is_decided_in_this_method": true, "net_moment_μB_per_formula_unit": 0.0, "site_moments_μB": {"Fe1": [3.81, -3.81], "Fe2": [3.74, -3.74], "Fe3": [3.74, -3.74], "Ru1": [1.45, -1.45], "Ru2": [1.16, -1.16], "O3": [0.23, -0.23], "O4": [0.12, -0.12], "O5": [0.09, -0.09], "O6": [0.09, -0.09], "O10": [0.1, -0.1], "O11": [0.11, -0.11], "O12": [0.11, -0.11], "O13": [0.06, -0.06], "O14": [0.15, -0.15], "O15": [0.14, -0.14], "O16": [0.16, -0.16], "O17": [0.14, -0.14]}, "list_of_orders": [{"order": "the ground state's order (spins opposed in all of the Fe1–Fe1 pairs at 3.81 Å, none of the Fe3–Ru2 pairs at 3.85 Å, all of the Fe2–Ru2 pairs at 3.86 Å, all of the Fe1–Fe1 pairs at 3.87 Å and none of the Fe1–Ru1 pairs at 3.90 Å)", "energy_meV_per_magnetic_atom": -51}, {"order": "spins opposed in all of the Fe1–Fe1 pairs at 3.81 Å, all of the Fe3–Ru2 pairs at 3.85 Å, none of the Fe2–Ru2 pairs at 3.86 Å, all of the Fe1–Fe1 pairs at 3.87 Å and none of the Fe1–Ru1 pairs at 3.90 Å", "energy_meV_per_magnetic_atom": -50}, {"order": "spins opposed in all of the Fe1–Fe1 pairs at 3.81 Å, none of the Fe3–Ru2 pairs at 3.85 Å, none of the Fe2–Ru2 pairs at 3.86 Å, all of the Fe1–Fe1 pairs at 3.87 Å and none of the Fe1–Ru1 pairs at 3.90 Å", "energy_meV_per_magnetic_atom": -49}, {"order": "spins opposed in all of the Fe1–Fe1 pairs at 3.81 Å, all of the Fe3–Ru2 pairs at 3.85 Å, all of the Fe2–Ru2 pairs at 3.86 Å, all of the Fe1–Fe1 pairs at 3.87 Å and all of the Fe1–Ru1 pairs at 3.90 Å", "energy_meV_per_magnetic_atom": -38}, {"order": "parallel spins", "energy_meV_per_magnetic_atom": 0}, {"order": "Fe opposed to Ru (spins opposed in none of the Fe1–Fe1 pairs at 3.81 Å, all of the Fe3–Ru2 pairs at 3.85 Å, all of the Fe2–Ru2 pairs at 3.86 Å, none of the Fe1–Fe1 pairs at 3.87 Å and all of the Fe1–Ru1 pairs at 3.90 Å)", "energy_meV_per_magnetic_atom": 9.2}]}, "ground_state": {"method": "r²SCAN+U", "program": "dft", "energy_above_hull_meV_per_atom": 33}, "notes_on_the_results": {"notes": ["By their coarse meshes of k-points, the list's energies can be several meV off.", "Spins are opposed in all of the Fe1–Fe1 pairs at 3.78 Å and in all at 3.86 Å. The pairs that O bridges at over 140° are Fe–O–Fe at 3.78 Å (180°) and 3.86 Å (159 to 174°), all opposed; Ru–O–Ru at 3.86 Å (179 to 180°), all opposed; and Fe–O–Ru at 3.86 Å (177 to 179°) and 3.94 Å (177°), 1/3 opposed.", "This is the lowest state found from 66 collinear starts. The list's distances and energies, per Fe or Ru atom, are from rougher runs with fewer k-points, on the structure relaxed from parallel spins. With the two compared states relaxed and with the full k-points, this state lies 71 meV per Fe or Ru atom below parallel spins. The list leaves out further states, from −47 up.", "The electrons with a U may settle in several states, and this is the lowest that a search found in this cell.", "The crystal comes out as a metal with its U, which suits insulators: a U favours moments, and an order of charges or orbitals that would open a gap can be missed.", "The ground state leaves out spin–orbit coupling, which is strong on Ru, and can change or remove the moments, and with them the order and any gap."]}}